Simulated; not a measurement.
{"formula": "BaP4O11", "space_group": "P2_1/c", "property": "spin–orbit splittings at the band edges", "method": {"name": "r²SCAN with spin–orbit coupling", "program": "dft", "known_error": "In our tests on 11 semiconductors with no atom heavier than tellurium, r²SCAN's split-off energies were typically 5% under the measured ones (in Carrier and Wei, arXiv:cond-mat/0403409), while its gaps are usually too narrow, and its spin splittings have had only one test against measurement (Sakano et al., arXiv:1205.3005)."}, "notes": ["The bands, and so the gap, were made self-consistent with spin–orbit coupling, with no atom moved.", "The crystal has an inversion, which with time reversal keeps every level twofold, so no band's spins are split.", "Coordinates of k are in the reciprocal axes of the conventional cell.", "The remaining notes are on the crystal's structure and ground state.", "The gap in r²SCAN is typically 20 to 30% too narrow, by our tests."], "caution": "The crystal's structure or ground state is in some doubt; see the notes after the results.", "values": {"r²SCAN_gap_without_the_coupling_eV": 6.1, "r²SCAN_gap_with_the_coupling_eV": 6.1, "valence_top_at": "near k = (0.42, 0, −0.83)", "conduction_bottom_at": "Γ", "valence_spin_splitting_meV": 0, "valence_spin_splitting_coefficient_α_eV_Å": 0, "conduction_spin_splitting_meV": 0, "conduction_spin_splitting_coefficient_α_eV_Å": 0}, "structure": {"cell": {"a": 9.377, "b": 12.836, "c": 13.034, "beta": 133.67}, "sites": [["Ba", "4e", 0.0379, 0.0178, 0.2688], ["P", "4e", 0.3391, 0.2119, 0.9199], ["P", "4e", 0.3831, 0.6657, 0.6108], ["P", "4e", 0.3882, 0.6676, 0.2748], ["P", "4e", 0.4964, 0.0008, 0.6922], ["O", "4e", 0.1919, 0.2042, 0.3435], ["O", "4e", 0.2141, 0.6108, 0.4842], ["O", "4e", 0.2225, 0.6141, 0.2401], ["O", "4e", 0.306, 0.5187, 0.0467], ["O", "4e", 0.287, 0.1005, 0.8943], ["O", "4e", 0.3104, 0.7495, 0.6557], ["O", "4e", 0.3173, 0.5217, 0.7697], ["O", "4e", 0.4585, 0.0963, 0.7552], ["O", "4e", 0.4814, 0.2373, 0.089], ["O", "4e", 0.4592, 0.0967, 0.2071], ["O", "4e", 0.5057, 0.7352, 0.5966]], "relaxed_in": "r²SCAN", "starting_structure": "a calculated one from the Materials Project"}, "ground_state": {"method": "r²SCAN", "program": "dft", "energy_above_hull_meV_per_atom": 5, "magnetic_order": "none"}, "notes_on_the_results": {"notes": ["Without the coupling, neither edge is a threefold level that lies clear of the other bands, so no split-off energy is given.", "The remaining notes are on the crystal's structure and ground state.", "Learned potentials relaxed some other structures of this formula and put them higher, and DFT didn't calculate them, so one may still be lower."]}, "run_times": {"this_property": ["r²SCAN+SOC single point with band energies (64 atoms, 8 k-points, with a search for the band edges over many further k-points): 62 s on 16 vCPUs (AMD EPYC)."]}}